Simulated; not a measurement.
{"formula": "MgCdTe2", "space_group": "R3m", "property": "point defect", "of": {"defect": "Li on Mg's site"}, "method": {"name": "HSE06 supercell at one k-point, with the atoms held where r²SCAN+rVV10 left them after a search in PBEsol, and corrected for its size", "program": "VASP 6.6.1, with our DFT code for the band gap and the permittivities, and pydefect 0.10.1 for the correction", "known_error": "Only two deep acceptors' levels were checked, which were 0.06 and 0.13 eV deeper than measured."}, "notes": ["Charges from +1 to −1 were calculated, in a supercell of 48 atoms whose images lie 12.1 Å apart. There, at one mean-value k-point, away from Γ, VASP relaxed eight defect structures with PBEsol, and then, with r²SCAN+rVV10, the best at each charge that the defect held. A relaxation stops, often at its first step in the second functional, once it is predicted to gain under 4 meV more in the first or 8 meV in the second, and that gain is counted. One that runs out of steps may have up to 50 meV left. The size correction (after Kumagai and Oba) uses a static permittivity of 8.6 to 8.7 by axis.", "Only the nearest neighbours are listed, so longer bonds may be left out.", "A shallow level's depth isn't the hybrid's own, since the model takes its mass and permittivity from the study in r²SCAN.", "The remaining notes are on the crystal's structure and ground state.", "The gap in r²SCAN+rVV10 is typically 20 to 30% too narrow, by our tests.", "With spin–orbit coupling a gap in r²SCAN+rVV10 is usually too narrow, so it needn't be nearer the real one than the gap without."], "caution": "Some of these results are doubtful; see the notes after them.", "structure": {"cell": {"a": 4.585, "c": 22.399}, "sites": [["Mg", "3a", 0, 0, 0], ["Cd", "3a", 0, 0, 0.4986], ["Te", "3a", 0, 0, 0.3725], ["Te", "3a", 0, 0, 0.8755]], "relaxed_in": "r²SCAN+rVV10", "starting_structure": "a calculated one from the Alexandria database"}, "values": {"host_band_gap_eV": 2.22, "stable_charges": [0, -1], "transition_levels": [{"charges": "0/-1", "above_valence_band_eV": 0.11, "below_conduction_band_eV": 2.11, "kind": "shallow acceptor"}]}, "ground_state": {"method": "r²SCAN+rVV10", "program": "our DFT code", "energy_above_hull_meV_per_atom": 2, "magnetic_order": "none"}, "notes_on_the_results": {"notes": ["VASP then ran HSE06 on three of the defect's structures and on the perfect cell, with the atoms held. Those are the states that were stable in r²SCAN or might become so, and the hybrid hasn't tested any other charge. The valence-band top is the perfect cell's highest level, moved by r²SCAN's step from its k-point to the true top, and the gap of 2.2 eV is HSE06's by our DFT code. These values leave out spin–orbit coupling, which narrows the ground state's gap by 0.26 eV.", "As the Fermi level rises through the gap, the defect's charge goes from 0 to −1. (0/−1) is shallow: no deeper state of its hole was found, and a hydrogen-like model with a calculated band mass of 0.59 free-electron masses binds it by roughly 0.11 eV. No positive state was found to be stable in the gap (though the crossing (+1/−1) lies only 0.04 eV inside the valence band).", "Counting from the valence-band top, the study from r²SCAN+rVV10's energies, in the same gap, has (0/−1) shallow, about 0.11 eV from the valence-band top by a hydrogen-like model.", "At a charge of −1, it has 4 Te at 2.73 Å, where Mg had 4 Te at 2.79 Å.", "In HSE06 some of the charge is in a band at a charge of 0, so that state is left out.", "These further numbers aren't settled. A state at a charge of 0 isn't counted, since some of the charge is in a band. If it is counted, then by HSE06's own states, at +1, 0 and −1, (0/−1) lies 0.21 eV above the valence-band top. The energy of so spread a hole depends on the cell. At its one k-point, the perfect crystal's highest filled level lies 0.11 eV below the valence-band top, and the hole gains up to 0.08 eV by exchange with itself."]}, "run_times": {"this_property": ["Our DFT code, r²SCAN single point, 2 runs (4 atoms): 4 s (64 k-points) and 8 s (256 k-points) on 4 vCPUs (AMD EPYC).", "Our DFT code, r²SCAN single point with band energies, 3 runs (4 atoms): from 4 s (196 k-points, bands at 4 k-points) to 11 s (64 k-points, bands at 68 k-points) on 4 vCPUs (AMD EPYC), summing to 20 s.", "Our DFT code, HSE06 single point (4 atoms, 64 k-points): 15 s on 16 vCPUs (AMD EPYC).", "Our DFT code, r²SCAN DFPT Γ-point phonons, permittivity and Born charges with their ground state (4 atoms, 108 k-points, 500-point k-mesh for the density and further k-points of its own for the field's response): 48 s on 4 vCPUs (AMD EPYC).", "pydefect, finite-size charge corrections, 9 runs: 2 s each on 4 vCPUs, summing to 18 s.", "Its runs, timed or not, include those on the perfect crystal, and the semilocal search for the defect's structures."]}}